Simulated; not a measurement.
{"material": "AgMg(110) on TaN-ended Ta₂N(10−11) (ε-Fe₂N structure)", "family": "metal films on conducting carbides and nitrides", "design": {"metal": "AgMg(110)", "substrate": "Ta2N(10-11):TaN"}, "interface": "AgMg(110) on TaN-ended Ta₂N(10−11) (ε-Fe₂N structure)", "metal_structure": "caesium chloride", "model": "A clean film on a clean face, at 0 K. It is strained to a common cell with at least six of its atoms to a layer, and never to a smaller one or a multiple of that, even where the two lattices match, so it usually meets the face at many different sites. The work of adhesion is the work to part them, or twice the metal's surface energy if that is less. The contact angle follows from it by the Young–Dupré equation.", "method": "r²SCAN+rVV10 with PAW at 450 eV, in the DFT code. The learned potential PET-MAD searched for the face's reconstruction and the film's placing, and DFT relaxed the lowest that it found, with the ceramic's lower half held and the film's outer layers rigid. There is no dipole correction. Each material's crystal and surface energy, and an insulator's band edges, were calculated once beforehand, and aren't among this design's timed runs.", "check_against_measurements": {"summary": "The work of adhesion was compared with published wetting, mostly read at second hand (Samsonov 1980, Xiao 1996, Nicholas 1998, Frage 2002, and others). Nearly all is of liquid drops, whose works were divided by 0.78, the median ratio of the liquids' measured tensions to the calculated surface energies. Only six pairs on these crystals were scored, too few for a verdict. Changes between Ag, Cu, Co and Ni on TiN were 0.89 J/m² off, against 1.68 for predicting none. The one change of substrate was 2.7 J/m² off, against a single doubtful angle for Co on ZrN, so the least change is supported only for a change of metal. On TiN and TiC, Ag, Cu, Co and Sn came out 0.5 to 1.2 J/m² too high. Pairs that reacted in the laboratory or were disputed were left out, though some are allowed here, such as Co on TiC. The angle was not scored, and the height is unchecked. Those six are all on the rock salt structure. Two that were found later, Cu on Mo₂C and Ag on Ti₂SnC, were missed by 0.1 and 0.2 J/m². The second was calculated to wet fully, so its value is just twice silver's surface energy. The other structures are unchecked, as are films of Sb, Bi and compounds.", "properties": {"work of adhesion": {"bar": "missed, with an error in a change of 1.30 J/m² where at most 0.45 was allowed, on 4 independent changes where 8 were needed", "least_change_taken_as_resolved": "1.5 J/m²"}}}, "warnings": ["This face's ending names its highest atoms, or an ionic crystal's highest cation, which needn't make up its whole outer plane.", "The film is perfectly ordered, and none of its elements is let gather at a face. Its contact angle is only formal."], "work_of_adhesion_J_per_m2": 2.07, "work_to_part_J_per_m2": 2.07, "work_to_part_before_sides_relax_J_per_m2": 2.37, "work_to_part_by_PET_MAD_J_per_m2": 1.79, "given_back_as_sides_relax_J_per_m2": {"film": 0.18, "ceramic": 0.12}, "contact_angle_degrees": 25, "metal_surface_energy_J_per_m2": 1.09, "ceramic_surface_energy_mean_of_both_faces_J_per_m2": 3.28, "first_layer_above_highest_ceramic_atom_angstrom": 2.09, "first_layer_to_nearest_ceramic_atom": {"Ag–Ta": {"least_angstrom": 2.69, "mean_angstrom": 2.91, "film_atoms": 7, "film_atoms_near_the_least": 6, "near_means_within_angstrom": 0.35}, "Ag–N": {"least_angstrom": 3.2, "mean_angstrom": 3.39, "film_atoms": 7, "film_atoms_near_the_least": 7, "near_means_within_angstrom": 0.35}, "Mg–Ta": {"least_angstrom": 2.9, "mean_angstrom": 3.04, "film_atoms": 7, "film_atoms_near_the_least": 7, "near_means_within_angstrom": 0.35}, "Mg–N": {"least_angstrom": 2.11, "mean_angstrom": 2.53, "film_atoms": 7, "film_atoms_near_the_least": 4, "near_means_within_angstrom": 0.35}}, "in_the_top_angstrom_of_a_cell_of_the_bare_face": "2 N and 2 Ta", "area_angstrom2": 106.4, "film_principal_strains": [0.0585, -0.0608], "angle_as_laid_between_film_shortest_in_plane_bond_and_face_shortest_repeat_degrees": 9.6, "k_mesh": [3, 3, 1], "crystals": ["Ta₂N is indexed in P-31m, with a = 5.279 Å, c = 4.921 Å, as DFT relaxed it. It started from the Materials Project's entry mp-1079438, which PET-MAD relaxed first.", "AgMg is indexed in Pm-3m, with a = 3.288 Å, as DFT relaxed it. It started from the Crystallography Open Database's entry 1509456, which PET-MAD relaxed first."], "structure_relaxed_by_PET_MAD": {"cell_angstrom": [[3.355, -9.826, 0.0], [9.147, 4.913, 0.0], [0.0, 0.0, 29.373]], "elements": ["Ta", "Ta", "Ta", "Ta", "Ta", "Ta", "Ta", "Ta", "Ta", "N", "N", "N", "Ta", "Ta", "Ta", "N", "N", "N", "Ta", "Ta", "Ta", "N", "N", "N", "Ta", "Ta", "Ta", "Ta", "Ta", "Ta", "Ta", "Ta", "Ta", "Ta", "Ta", "Ta", "N", "N", "N", "Ta", "Ta", "Ta", "N", "N", "N", "Ta", "Ta", "Ta", "N", "N", "N", "Ta", "Ta", "Ta", "Ta", "Ta", "Ta", "Ta", "Ta", "Ta", "Ta", "Ta", "Ta", "N", "N", "N", "Ta", "Ta", "Ta", "N", "N", "N", "Ta", "Ta", "Ta", "N", "N", "N", "Ta", "Ta", "Ta", "Mg", "Mg", "Mg", "Mg", "Mg", "Mg", "Mg", "Ag", "Ag", "Ag", "Ag", "Ag", "Ag", "Ag", "Mg", "Mg", "Mg", "Mg", "Mg", "Mg", "Mg", "Ag", "Ag", "Ag", "Ag", "Ag", "Ag", "Ag", "Mg", "Mg", "Mg", "Mg", "Mg", "Mg", "Mg", "Ag", "Ag", "Ag", "Ag", "Ag", "Ag", "Ag", "Mg", "Mg", "Mg", "Mg", "Mg", "Mg", "Mg", "Ag", "Ag", "Ag", "Ag", "Ag", "Ag", "Ag"], "positions_angstrom": [[5.077, -3.283, 5.5], [7.008, 1.63, 5.5], [3.146, -8.196, 5.5], [2.456, -2.789, 5.998], [4.387, 2.124, 5.998], [9.673, -2.789, 5.998], [9.295, 3.947, 6.497], [5.434, -5.879, 6.497], [7.364, -0.966, 6.497], [2.206, -0.848, 6.634], [7.492, -5.761, 6.634], [9.423, -0.848, 6.634], [4.301, -0.786, 6.986], [9.586, -5.699, 6.986], [2.37, -5.699, 6.986], [5.797, -2.254, 7.172], [7.728, 2.659, 7.172], [3.866, -7.167, 7.172], [9.18, 1.096, 7.468], [5.318, -8.73, 7.468], [7.249, -3.817, 7.468], [2.176, -3.701, 7.834], [4.107, 1.212, 7.834], [9.393, -3.701, 7.834], [4.324, -3.59, 8.128], [6.255, 1.324, 8.128], [11.54, -3.59, 8.128], [1.983, -1.741, 8.697], [7.269, -6.654, 8.697], [9.2, -1.741, 8.697], [6.249, -1.52, 9.16], [8.18, 3.393, 9.16], [4.318, -6.433, 9.16], [1.977, -4.559, 9.782], [3.908, 0.354, 9.782], [9.194, -4.559, 9.782], [4.115, -4.453, 10.05], [6.046, 0.46, 10.05], [11.331, -4.453, 10.05], [8.192, 0.561, 10.325], [4.33, -9.264, 10.334], [6.258, -4.355, 10.334], [2.462, -0.945, 10.647], [7.746, -5.858, 10.648], [9.675, -0.948, 10.638], [3.911, -2.489, 10.977], [5.84, 2.425, 10.964], [11.129, -2.491, 10.964], [6.048, -2.419, 11.189], [7.985, 2.515, 11.161], [4.118, -7.327, 11.185], [0.97, -2.266, 11.427], [6.25, -7.185, 11.424], [8.178, -2.272, 11.417], [5.898, -0.449, 11.979], [11.185, -5.347, 11.987], [3.951, -5.36, 11.983], [2.831, -0.161, 12.625], [8.122, -5.077, 12.623], [10.075, -0.16, 12.598], [5.857, -3.281, 13.224], [7.805, 1.636, 13.156], [3.949, -8.197, 13.231], [9.957, 1.774, 13.414], [6.102, -8.049, 13.416], [8.012, -3.14, 13.405], [2.924, -3.134, 13.705], [4.865, 1.748, 13.672], [10.128, -3.136, 13.688], [4.445, -4.649, 13.945], [6.414, 0.277, 13.966], [11.655, -4.626, 13.977], [0.62, -1.233, 14.181], [5.956, -6.125, 14.146], [7.882, -1.223, 14.131], [2.726, -1.178, 14.578], [8.036, -6.136, 14.545], [9.97, -1.162, 14.496], [4.804, -1.001, 14.602], [10.08, -5.937, 14.582], [2.887, -5.914, 14.609], [13.027, -11.082, 16.601], [11.842, -3.718, 16.175], [15.284, 0.336, 16.828], [14.56, -5.245, 16.553], [17.21, -1.9, 16.625], [16.429, -7.565, 16.899], [10.484, -8.797, 16.144], [9.045, -4.0, 16.718], [11.644, -6.368, 16.871], [14.289, -2.421, 16.631], [13.714, -8.283, 16.716], [17.158, -4.614, 17.091], [12.429, -0.418, 17.206], [19.261, -6.752, 16.738], [8.1, -2.736, 19.131], [10.364, -4.912, 19.069], [13.823, -1.37, 19.289], [12.665, -6.969, 19.26], [15.985, -3.399, 19.193], [14.794, -9.047, 19.306], [18.351, -5.596, 19.264], [10.953, -2.11, 19.043], [13.169, -4.161, 18.834], [16.726, -0.593, 19.095], [15.496, -6.186, 19.126], [9.739, -7.697, 18.849], [17.736, -8.376, 19.199], [11.944, -9.702, 18.795], [13.051, -10.944, 21.549], [11.962, -3.224, 21.549], [15.403, 0.286, 21.549], [14.227, -5.329, 21.549], [17.668, -1.82, 21.549], [16.492, -7.435, 21.549], [10.786, -8.838, 21.549], [9.108, -3.925, 21.549], [11.374, -6.031, 21.549], [14.815, -2.522, 21.549], [13.639, -8.137, 21.549], [17.08, -4.627, 21.549], [12.55, -0.416, 21.549], [19.346, -6.733, 21.549], [7.976, -2.872, 23.873], [10.241, -4.978, 23.873], [13.682, -1.469, 23.873], [12.506, -7.084, 23.873], [15.948, -3.574, 23.873], [14.772, -9.19, 23.873], [18.213, -5.68, 23.873], [10.829, -2.171, 23.873], [13.094, -4.276, 23.873], [16.535, -0.767, 23.873], [15.36, -6.382, 23.873], [9.653, -7.786, 23.873], [17.625, -8.488, 23.873], [11.919, -9.891, 23.873]]}, "structure_relaxed_by_DFT": {"cell_angstrom": [[3.355, -9.826, 0.0], [9.147, 4.913, 0.0], [0.0, 0.0, 29.373]], "elements": ["Ta", "Ta", "Ta", "Ta", "Ta", "Ta", "Ta", "Ta", "Ta", "N", "N", "N", "Ta", "Ta", "Ta", "N", "N", "N", "Ta", "Ta", "Ta", "N", "N", "N", "Ta", "Ta", "Ta", "Ta", "Ta", "Ta", "Ta", "Ta", "Ta", "Ta", "Ta", "Ta", "N", "N", "N", "Ta", "Ta", "Ta", "N", "N", "N", "Ta", "Ta", "Ta", "N", "N", "N", "Ta", "Ta", "Ta", "Ta", "Ta", "Ta", "Ta", "Ta", "Ta", "Ta", "Ta", "Ta", "N", "N", "N", "Ta", "Ta", "Ta", "N", "N", "N", "Ta", "Ta", "Ta", "N", "N", "N", "Ta", "Ta", "Ta", "Mg", "Mg", "Mg", "Mg", "Mg", "Mg", "Mg", "Ag", "Ag", "Ag", "Ag", "Ag", "Ag", "Ag", "Mg", "Mg", "Mg", "Mg", "Mg", "Mg", "Mg", "Ag", "Ag", "Ag", "Ag", "Ag", "Ag", "Ag", "Mg", "Mg", "Mg", "Mg", "Mg", "Mg", "Mg", "Ag", "Ag", "Ag", "Ag", "Ag", "Ag", "Ag", "Mg", "Mg", "Mg", "Mg", "Mg", "Mg", "Mg", "Ag", "Ag", "Ag", "Ag", "Ag", "Ag", "Ag"], "positions_angstrom": [[5.077, -3.283, 5.5], [7.008, 1.63, 5.5], [3.146, -8.196, 5.5], [2.456, -2.789, 5.998], [4.387, 2.124, 5.998], [9.673, -2.789, 5.998], [9.295, 3.947, 6.497], [5.434, -5.879, 6.497], [7.364, -0.966, 6.497], [2.206, -0.848, 6.634], [7.492, -5.761, 6.634], [9.423, -0.848, 6.634], [4.301, -0.786, 6.986], [9.586, -5.699, 6.986], [2.37, -5.699, 6.986], [5.797, -2.254, 7.172], [7.728, 2.659, 7.172], [3.866, -7.167, 7.172], [9.18, 1.096, 7.468], [5.318, -8.73, 7.468], [7.249, -3.817, 7.468], [2.176, -3.701, 7.834], [4.107, 1.212, 7.834], [9.393, -3.701, 7.834], [4.324, -3.59, 8.128], [6.255, 1.324, 8.128], [11.54, -3.59, 8.128], [1.983, -1.741, 8.697], [7.269, -6.654, 8.697], [9.2, -1.741, 8.697], [6.249, -1.52, 9.16], [8.18, 3.393, 9.16], [4.318, -6.433, 9.16], [1.977, -4.559, 9.782], [3.908, 0.354, 9.782], [9.194, -4.559, 9.782], [4.115, -4.453, 10.05], [6.046, 0.46, 10.05], [11.331, -4.453, 10.05], [8.192, 0.562, 10.297], [4.329, -9.266, 10.306], [6.26, -4.352, 10.307], [2.454, -0.969, 10.617], [7.736, -5.882, 10.616], [9.668, -0.967, 10.609], [3.91, -2.498, 10.965], [5.839, 2.418, 10.946], [11.127, -2.499, 10.952], [6.04, -2.429, 11.168], [7.974, 2.5, 11.152], [4.107, -7.337, 11.17], [0.962, -2.279, 11.415], [6.243, -7.204, 11.398], [8.178, -2.284, 11.403], [5.882, -0.464, 11.956], [11.16, -5.365, 11.969], [3.932, -5.376, 11.963], [2.787, -0.194, 12.589], [8.087, -5.106, 12.588], [10.032, -0.184, 12.571], [5.849, -3.297, 13.192], [7.792, 1.623, 13.132], [3.929, -8.215, 13.188], [9.919, 1.757, 13.391], [6.065, -8.067, 13.375], [7.989, -3.158, 13.375], [2.887, -3.128, 13.657], [4.827, 1.752, 13.599], [10.099, -3.133, 13.632], [4.429, -4.644, 13.933], [6.387, 0.282, 13.936], [11.635, -4.634, 13.941], [0.578, -1.241, 14.179], [5.908, -6.13, 14.118], [7.832, -1.222, 14.108], [2.676, -1.195, 14.557], [7.998, -6.17, 14.522], [9.926, -1.194, 14.476], [4.755, -0.989, 14.505], [10.038, -5.927, 14.509], [2.838, -5.911, 14.516], [12.98, -11.065, 16.565], [11.832, -3.679, 16.168], [15.293, 0.348, 16.79], [14.541, -5.205, 16.505], [17.186, -1.903, 16.588], [16.386, -7.557, 16.835], [10.524, -8.815, 16.166], [9.059, -3.999, 16.627], [11.609, -6.351, 16.805], [14.263, -2.401, 16.612], [13.658, -8.257, 16.661], [17.151, -4.632, 16.99], [12.355, -0.418, 17.12], [19.21, -6.778, 16.665], [8.074, -2.753, 19.04], [10.338, -4.918, 18.994], [13.813, -1.331, 19.205], [12.639, -6.954, 19.181], [15.957, -3.407, 19.098], [14.796, -9.022, 19.24], [18.336, -5.59, 19.174], [10.928, -2.106, 18.979], [13.15, -4.115, 18.86], [16.702, -0.613, 19.07], [15.457, -6.189, 19.08], [9.716, -7.716, 18.833], [17.723, -8.35, 19.126], [11.966, -9.7, 18.823], [13.044, -10.926, 21.454], [11.954, -3.205, 21.454], [15.395, 0.304, 21.454], [14.219, -5.311, 21.454], [17.66, -1.801, 21.454], [16.485, -7.416, 21.454], [10.778, -8.82, 21.454], [9.101, -3.907, 21.454], [11.366, -6.013, 21.454], [14.807, -2.503, 21.454], [13.631, -8.118, 21.454], [17.072, -4.609, 21.454], [12.542, -0.398, 21.454], [19.338, -6.715, 21.454], [7.968, -2.854, 23.778], [10.233, -4.96, 23.778], [13.674, -1.45, 23.778], [12.499, -7.066, 23.778], [15.94, -3.556, 23.778], [14.764, -9.171, 23.778], [18.205, -5.662, 23.778], [10.821, -2.152, 23.778], [13.086, -4.258, 23.778], [16.528, -0.749, 23.778], [15.352, -6.364, 23.778], [9.646, -7.767, 23.778], [17.617, -8.469, 23.778], [11.911, -9.873, 23.778]]}, "run_times": ["search of a film's placings with PET-MAD (137 atoms): 158 s on 16 vCPUs (AMD EPYC).", "r²SCAN+rVV10 relaxation of a slab, 5 runs (56 to 137 atoms): 33 to 1,207 s each on 16 vCPUs (AMD EPYC, Intel Xeon)."]}